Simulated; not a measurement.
{"material": "Ni(001) on TiSi(210) (FeB structure)", "family": "metal films on ceramics with which they would react", "design": {"metal": "Ni(001)", "substrate": "TiSi(210)"}, "interface": "Ni(001) on TiSi(210) (FeB structure)", "metal_structure": "fcc", "model": "A clean film on a clean face, at 0 K. It is strained to a common cell with at least six of its atoms to a layer, and never to a smaller one or a multiple of that, even where the two lattices match, so it usually meets the face at many different sites. The work of adhesion is the work to part them, or twice the metal's surface energy if that is less. The contact angle follows from it by the Young–Dupré equation.", "method": "r²SCAN+rVV10 with PAW at 450 eV, in the DFT code. The learned potential PET-MAD searched for the face's reconstruction and the film's placing, and DFT relaxed the lowest that it found, with the ceramic's lower half held and the film's outer layers rigid. There is no dipole correction. Each material's crystal and surface energy, and an insulator's band edges, were calculated once beforehand, and aren't among this design's timed runs.", "check_against_measurements": {"summary": "This method failed its check. On 45 pairs that would react, changes in the work of adhesion were 1.3 J/m² from those of liquid drops, mostly read at second hand, where 0.45 was allowed and predicting none gives 0.94. Under half of the large changes had the right sign. The drops' works were divided by 0.78, for temperature. A real drop lies on the products of its reaction, while this film lies on the unreacted crystal. The angle was not scored, and the height and any barrier are unchecked.", "properties": {}}, "warnings": ["The pair was screened for reactions by a potential with no spin, which can miss this metal's."], "work_of_adhesion_J_per_m2": 4.51, "work_to_part_J_per_m2": 4.51, "work_to_part_before_sides_relax_J_per_m2": 4.84, "work_to_part_by_PET_MAD_J_per_m2": 4.48, "given_back_as_sides_relax_J_per_m2": {"film": 0.14, "ceramic": 0.19}, "contact_angle_degrees": 57, "metal_surface_energy_J_per_m2": 2.91, "ceramic_surface_energy_mean_of_both_faces_J_per_m2": 1.82, "first_layer_above_highest_ceramic_atom_angstrom": 1.47, "first_layer_to_nearest_ceramic_atom": {"Ni–Si": {"least_angstrom": 2.18, "mean_angstrom": 2.32, "film_atoms": 8, "film_atoms_near_the_least": 8, "near_means_within_angstrom": 0.35}, "Ni–Ti": {"least_angstrom": 2.42, "mean_angstrom": 2.59, "film_atoms": 8, "film_atoms_near_the_least": 6, "near_means_within_angstrom": 0.35}}, "in_the_top_angstrom_of_a_cell_of_the_bare_face": "4 Si and 4 Ti", "area_angstrom2": 48.5, "film_principal_strains": [0.0162, -0.0071], "angle_as_laid_between_film_shortest_in_plane_bond_and_face_shortest_repeat_degrees": 0.0, "k_mesh": [5, 3, 1], "crystals": ["TiSi is indexed in Pnma, with a = 6.490 Å, b = 3.627 Å, c = 4.982 Å, as DFT relaxed it. It started from the Materials Project's entry mp-7092, which PET-MAD relaxed first."], "structure_relaxed_by_PET_MAD": {"cell_angstrom": [[0.0, 4.982, 0.0], [-9.734, 0.0, 0.0], [0.0, 0.0, 25.934]], "elements": ["Si", "Si", "Ti", "Ti", "Ti", "Ti", "Si", "Si", "Si", "Si", "Ti", "Ti", "Ti", "Ti", "Si", "Si", "Si", "Si", "Ti", "Ti", "Ti", "Ti", "Si", "Si", "Si", "Si", "Ti", "Ti", "Ti", "Ti", "Si", "Si", "Ni", "Ni", "Ni", "Ni", "Ni", "Ni", "Ni", "Ni", "Ni", "Ni", "Ni", "Ni", "Ni", "Ni", "Ni", "Ni", "Ni", "Ni", "Ni", "Ni", "Ni", "Ni", "Ni", "Ni", "Ni", "Ni", "Ni", "Ni", "Ni", "Ni", "Ni", "Ni"], "positions_angstrom": [[-8.055, 0.749, 5.5], [-3.188, 1.74, 5.5], [-5.55, 0.601, 5.908], [-0.683, 1.888, 5.908], [-7.527, 3.137, 6.324], [-2.659, 4.334, 6.324], [-0.09, 4.316, 6.177], [-4.957, 3.154, 6.176], [-1.02, 0.675, 8.049], [-5.888, 1.815, 8.049], [-3.328, 1.853, 8.169], [-8.194, 0.637, 8.169], [-0.454, 3.131, 8.676], [-5.322, 4.342, 8.676], [-2.758, 4.26, 8.822], [-7.625, 3.213, 8.822], [-8.533, 1.709, 10.443], [-3.666, 0.782, 10.444], [-5.99, 1.896, 10.651], [-1.124, 0.594, 10.651], [-3.102, 3.179, 11.176], [-7.971, 4.292, 11.175], [-5.411, 4.386, 11.219], [-0.544, 3.087, 11.22], [-1.381, 1.733, 13.294], [-6.249, 0.758, 13.29], [-8.605, 1.657, 12.973], [-3.739, 0.832, 12.975], [-5.789, 3.219, 13.336], [-0.924, 4.254, 13.334], [-3.33, 3.431, 13.772], [-8.197, 4.038, 13.77], [-11.994, 5.035, 15.186], [-9.515, 5.201, 15.231], [-7.035, 5.02, 15.308], [-14.417, 4.822, 15.136], [-11.904, 7.433, 15.311], [-9.553, 7.628, 15.131], [-7.128, 7.416, 15.184], [-14.385, 7.247, 15.229], [-13.166, 6.177, 17.011], [-10.72, 6.252, 16.997], [-8.298, 6.275, 17.01], [-5.853, 6.199, 16.997], [-13.186, 3.713, 16.96], [-10.739, 3.786, 16.967], [-8.318, 3.756, 16.956], [-5.873, 3.684, 16.967], [-11.953, 4.98, 18.7], [-9.52, 4.98, 18.7], [-7.086, 4.98, 18.7], [-14.387, 4.98, 18.7], [-11.953, 7.47, 18.7], [-9.52, 7.47, 18.7], [-7.086, 7.47, 18.7], [-14.387, 7.47, 18.7], [-13.17, 6.225, 20.434], [-10.737, 6.225, 20.434], [-8.303, 6.225, 20.434], [-5.869, 6.225, 20.434], [-13.17, 3.734, 20.434], [-10.737, 3.734, 20.434], [-8.303, 3.734, 20.434], [-5.869, 3.734, 20.434]]}, "structure_relaxed_by_DFT": {"cell_angstrom": [[0.0, 4.982, 0.0], [-9.734, 0.0, 0.0], [0.0, 0.0, 25.934]], "elements": ["Si", "Si", "Ti", "Ti", "Ti", "Ti", "Si", "Si", "Si", "Si", "Ti", "Ti", "Ti", "Ti", "Si", "Si", "Si", "Si", "Ti", "Ti", "Ti", "Ti", "Si", "Si", "Si", "Si", "Ti", "Ti", "Ti", "Ti", "Si", "Si", "Ni", "Ni", "Ni", "Ni", "Ni", "Ni", "Ni", "Ni", "Ni", "Ni", "Ni", "Ni", "Ni", "Ni", "Ni", "Ni", "Ni", "Ni", "Ni", "Ni", "Ni", "Ni", "Ni", "Ni", "Ni", "Ni", "Ni", "Ni", "Ni", "Ni", "Ni", "Ni"], "positions_angstrom": [[-8.055, 0.749, 5.5], [-3.188, 1.74, 5.5], [-5.55, 0.601, 5.908], [-0.683, 1.888, 5.908], [-7.527, 3.137, 6.324], [-2.659, 4.334, 6.324], [-0.09, 4.316, 6.177], [-4.957, 3.154, 6.176], [-1.02, 0.675, 8.049], [-5.888, 1.815, 8.049], [-3.328, 1.853, 8.169], [-8.194, 0.637, 8.169], [-0.454, 3.131, 8.676], [-5.322, 4.342, 8.676], [-2.758, 4.26, 8.822], [-7.625, 3.213, 8.822], [-8.546, 1.718, 10.439], [-3.679, 0.774, 10.439], [-6.005, 1.891, 10.652], [-1.138, 0.601, 10.653], [-3.123, 3.174, 11.168], [-7.99, 4.299, 11.168], [-5.425, 4.377, 11.214], [-0.558, 3.096, 11.214], [-1.433, 1.79, 13.166], [-6.3, 0.704, 13.168], [-8.641, 1.664, 12.97], [-3.774, 0.827, 12.971], [-5.803, 3.172, 13.316], [-0.936, 4.303, 13.315], [-3.345, 3.444, 13.757], [-8.213, 4.029, 13.756], [-11.987, 5.0, 15.218], [-9.526, 5.169, 15.26], [-7.037, 5.065, 15.272], [-14.418, 4.858, 15.153], [-11.904, 7.388, 15.272], [-9.552, 7.597, 15.151], [-7.121, 7.453, 15.216], [-14.394, 7.285, 15.26], [-13.168, 6.175, 17.013], [-10.726, 6.25, 17.01], [-8.301, 6.278, 17.013], [-5.858, 6.204, 17.01], [-13.182, 3.7, 16.963], [-10.744, 3.768, 16.973], [-8.315, 3.772, 16.963], [-5.877, 3.703, 16.974], [-11.955, 4.981, 18.713], [-9.522, 4.981, 18.713], [-7.088, 4.981, 18.713], [-14.389, 4.981, 18.713], [-11.955, 7.472, 18.713], [-9.522, 7.472, 18.713], [-7.088, 7.472, 18.713], [-14.389, 7.472, 18.713], [-13.172, 6.226, 20.446], [-10.739, 6.226, 20.446], [-8.305, 6.226, 20.446], [-5.871, 6.226, 20.446], [-13.172, 3.735, 20.446], [-10.739, 3.735, 20.446], [-8.305, 3.735, 20.446], [-5.871, 3.735, 20.446]]}, "notes_on_the_results": {"warnings": ["The ceramic itself would cleave for less than the work of adhesion, at 3.64 J/m².", "By PET-MAD's energies of known phases, these two would react, by 0.42 eV an atom. This is their contact before any new phase has grown."]}, "run_times": ["search of a film's placings with PET-MAD (64 atoms): 57 s on 16 vCPUs (AMD EPYC).", "r²SCAN+rVV10 relaxation of a slab, 5 runs (32 to 64 atoms): 38 to 531 s each on 16 vCPUs (Intel Xeon)."]}